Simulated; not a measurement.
{"formula": "K4Ge(P2S6)2", "space_group": "C2/c", "property": "relaxed structure and ground state", "method": {"name": "rVV10", "program": "VASP 6.6.1", "in_general": "The crystal is relaxed with density functional theory in VASP, a plane-wave PAW code, using rVV10, a nonlocal van der Waals functional, with spin. DFT starts from a learned potential's guess (PET-MAD or PET-OMat) where that lies near the starting structure, and from the starting structure too where the guess goes far. A few collinear magnetic orders are tried wherever a moment survives, and the relaxation keeps the starting symmetry unless such an order lowers it. All this is at 0 K, for perfectly ordered crystals, without zero-point energy, spin–orbit coupling or a Hubbard U. VASP gives the energies, forces and stresses, and our own optimiser moves the atoms and the cell, with the stress corrected for the finite cutoff."}, "values": {"volume_Å3_per_atom": 25.41, "density_g_per_cm3": 2.3, "formation_energy_eV_per_atom": -0.695, "band_gap_eV": 1.74, "least_direct_gap_eV": 1.79, "magnetic_order": "none"}, "structure": {"cell": {"a": 11.955, "b": 7.758, "c": 23.324, "beta": 99.3}, "sites": [["K", "8f", 0.0959, 0.0943, 0.1855], ["K", "8f", 0.1827, 0.4759, 0.5448], ["Ge", "4e", 0, 0.545, 0.25], ["P", "8f", 0.0973, 0.2788, 0.8761], ["P", "8f", 0.1512, 0.437, 0.3846], ["S", "8f", 0.0414, 0.2978, 0.4212], ["S", "8f", 0.0699, 0.3171, 0.6775], ["S", "8f", 0.0809, 0.2012, 0.9553], ["S", "8f", 0.1473, 0.3745, 0.2917], ["S", "8f", 0.1933, 0.1394, 0.8295], ["S", "8f", 0.1864, 0.0693, 0.5773]], "relaxed_in": "rVV10", "starting_structure": "a measured one from the Crystallography Open Database", "before_relaxation": {"space_group": "C2/c", "cell": {"a": 12.169, "b": 7.838, "c": 23.185, "beta": 100.19}, "sites": [["K", "8f", 0.0974, 0.0821, 0.1841], ["K", "8f", 0.1862, 0.4786, 0.5458], ["Ge", "4e", 0, 0.5367, 0.25], ["P", "8f", 0.0955, 0.2906, 0.874], ["P", "8f", 0.1473, 0.4357, 0.3834], ["S", "8f", 0.0406, 0.3019, 0.4192], ["S", "8f", 0.0655, 0.3275, 0.6797], ["S", "8f", 0.0764, 0.2097, 0.9511], ["S", "8f", 0.1413, 0.3722, 0.2922], ["S", "8f", 0.1899, 0.159, 0.8285], ["S", "8f", 0.1951, 0.0711, 0.5783]]}}, "measured": ["Measured at an unlisted temperature: a = 12.169 Å, b = 7.838 Å, c = 23.185 Å and β = 100.19° (Morris et al., Journal of the American Chemical Society, 2012; COD 4119038). The relaxed volume is 1.9% smaller. In the measured cell, the relaxed fractional coordinates put every atom within 0.16 Å of its measured place. One P atom's nearest P in the measured crystal lies at 2.24 Å, and in the relaxed one those two lie 2.30 Å apart. One Ge atom's 4 nearest S in the measured crystal lie at a mean of 2.22 Å, and in the relaxed one the same atoms lie at a mean of 2.28 Å. Either the calculation or the measurement may be at fault, since published coordinates are often much less sure than the cell."], "notes_on_the_results": {"notes": ["Relaxed K₄Ge(P₂S₆)₂: space group C2/c, 42 atoms in the primitive cell, 25.41 Å³ per atom, 2.30 g/cm³", "Neighbours: K1 has 9 S at 3.17 to 3.87 Å [1 more S at 4.27 Å]. K2 has 10 S at 3.24 to 3.90 Å [1 more S at 4.66 Å]. Ge has 4 S (2 at 2.27 and 2 at 2.29 Å) [GeS₄ tetrahedron, angles 104 to 124°]. P1 and P2 have 3 S at 1.98 to 2.22 Å and 1 P at 2.30 Å. S1 has 1 P at 2.00 Å and 4 K (3 at 3.17 to 3.40 and 1 at 3.90 Å). S2 has 1 P at 2.20 Å, 1 Ge at 2.27 Å (P–S–Ge 94°) and 2 K at 3.21 and 3.78 Å. S3 has 1 P at 1.98 Å and 3 K (1 at 3.32, 1 at 3.36 and 1 at 3.80 Å). S4 has 1 P at 2.22 Å, 1 Ge at 2.29 Å (P–S–Ge 100°) and 3 K (1 at 3.28, 1 at 3.48 and 1 at 3.74 Å). S5 has 1 P at 2.02 Å and 4 K (2 at 3.31 to 3.32 and 2 at 3.83 to 3.87 Å). S6 has 1 P at 2.00 Å and 3 K (1 at 3.17, 1 at 3.24 and 1 at 3.48 Å). The shortest K–P distance is 3.71 Å.", "Formation energy: −0.695 eV per atom, from bcc K (space group Im-3m), Ge (space group Fd-3m), black P (space group Cmce; measured enthalpies usually start from red P or else from white P, which lies higher) and orthorhombic S₈ (space group Fddd).", "Magnetism: no moments survive from a start with parallel spins.", "Band gap (rVV10): 1.74 eV, indirect, from a point near k = (0.33, 0, 0.33) to a point near k = (0, 0.2, 0). At their nearest, the two edges' k-points lie 0.26 Å⁻¹ apart. The least direct gap is 1.79 eV, at a point near k = (0, 0.12, 0). Here k is in the reciprocal axes of the conventional cell."]}, "run_times": {"this_calculation": ["The learned potential PET-MAD, first guess at the structure, which DFT may not use (42 atoms): 14 s on 4 vCPUs (AMD EPYC).", "VASP, rVV10 single point, 2 runs (42 atoms): 3.9 min (9 k-points, spin-polarised, light settings) and 4.5 min (24 k-points) on 32 vCPUs (AMD EPYC).", "The learned potential PET-OMat, finite-difference Hessian to precondition DFT's relaxation (42 atoms): 11 s on 4 vCPUs (AMD EPYC).", "VASP, rVV10 relaxation (42 atoms, 9 k-points, 6 steps): 12 min on 32 vCPUs (AMD EPYC).", "VASP, rVV10 single point with band energies (42 atoms, 12 k-points, bands at 80 k-points): 17 min on 32 vCPUs (AMD EPYC).", "Together these used 20 vCPU-hours."]}}